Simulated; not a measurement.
{"material": "amorphous BNbO₄ on GaN", "family": "amorphous insulators on GaN and silicon carbide", "design": {"channel": "GaN", "host": "B", "guest": "Nb", "share": 0.5, "nitrogen": 0}, "what": "one cell of amorphous BNbO₄", "formula": "Nb18B18O72", "method": "Quenched from the melt with the learned potential PET-MAD, which also gave the vibrations, and relaxed with its cell in r²SCAN (our DFT code). The gap with vibrations is from one snapshot, so its difference from the gap at rest is noisy. A gap is at Γ. It passes over one filled level for every 20 anions, and up to as many empty ones that are spread over fewer than ten atoms. The number of empty levels that are passed over is 1 in r²SCAN, 3 in HSE06, and in dielectric-dependent PBE0 3 at rest and 3 in the snapshot. So those four gaps may not all end on the same level. With 1 empty level passed over in each, and the same filled ones, the gaps would be 3.67, 4.76, 5.99 and 5.72 eV. Our DFT code is version 0.2.0, and VASP is version 6.6.1, in our patched build r10. PET-MAD gives forces in two ways, as the gradient of its energy and by a quicker direct prediction, which needn't agree with it. This cell was quenched with the gradient, and the glasses in the method's own check against measurements with the direct forces. The optical permittivity is from r²SCAN in VASP.", "check_against_measurements": {"summary": "Barriers for holes were compared with 18 photoemission values from three groups, mostly of simple oxides on GaN. A change of insulator within one group's values was 0.63 eV off, against 1.03 eV for predicting no change, but among the metal oxides alone it was hardly better than predicting no change. Barriers for electrons failed the same check (1.6 eV off, no better than no change), and oxynitrides, the interface's own dipole and the other properties are unchecked.", "properties": {"barrier for holes": {"bar": "missed, with an error in a change of 0.63 eV, where 0.5 was allowed and predicting no change gives 1.03", "least_change_taken_as_resolved": "0.65 eV"}}, "failed": {"barrier for electrons": "an error in a change of 1.63 eV, against a bar of 0.50 and 1.60 for predicting no change"}}, "known_limit": "Against 12 measured cases on GaN and SiC, ten of this method's conduction edges were within about 0.8 eV, as often high as low. MgO's was about 3 eV too low, and that of an oxide of Al and Ti 1.5 eV too high. So a change in the barrier for electrons between insulators was no better than predicting none.", "caveats": ["By our own rule, a cell is partly crystallised if its cations' strongest Bragg peak is over half a perfect crystal's. Glassy ones have 0.15 to 0.4 of it, and some lie between.", "The hybrid's gaps of these glasses can miss those of real films by about 2 eV either way. Silica's is 9.9 eV against a measured 8.9 (Afanas'ev and Stesmans, 2000), and MgO's barriers on GaN are 2.3 eV for holes and 0.1 for electrons, against a measured 1.2 and 2.8 (Supardan and colleagues, 2019)."], "quench_ps": 14.1, "partly_crystallised": false, "density_g_cm3": 3.032, "optical_permittivity_zz": 3.328, "gap_ev": {"r2scan": 3.673, "hse06": 4.922, "dielectric_dependent_pbe0": 6.163, "dielectric_dependent_pbe0_with_vibrations": 5.858}, "cations": {"B": {"anions_around": 3.056, "median_bond_angstrom": 1.37}, "Nb": {"anions_around": 5.333, "median_bond_angstrom": 1.935}}, "largest_force_left_ev_angstrom": 0.083, "structure_from_learned_potential": {"lattice_angstrom": [[12.087, 0.0, 0.0], [0.0, 12.087, 0.0], [0.0, 0.0, 12.087]], "sites_fractional": [["O", 0.2939, 0.0242, 0.2485], ["O", 0.7277, 0.5997, 0.1725], ["O", 0.6863, 0.4429, 0.5227], ["O", 0.9468, 0.625, 0.6578], ["O", 0.6622, 0.6036, 0.9033], ["O", 0.315, 0.8253, 0.9171], ["Nb", 0.6123, 0.5872, 0.7613], ["Nb", 0.9257, 0.4327, 0.3827], ["Nb", 0.4647, 0.6925, 0.2974], ["O", 0.4737, 0.6824, 0.7911], ["Nb", 0.4897, 0.3813, 0.0992], ["O", 0.6012, 0.2662, 0.8643], ["O", 0.2394, 0.1309, 0.0042], ["Nb", 0.9018, 0.8158, 0.0368], ["Nb", 0.8737, 0.2224, 1.0], ["O", 0.5665, 0.2494, 0.057], ["B", 0.2779, 0.3656, 0.1769], ["O", 0.5671, 0.4949, 0.0473], ["O", 0.1917, 0.8584, 0.2409], ["O", 0.6813, 0.7191, 0.7052], ["B", 0.7196, 0.4102, 0.6243], ["B", 0.896, 0.8213, 0.4375], ["B", 0.7533, 0.9968, 0.6374], ["O", 0.9391, 0.7024, 0.925], ["O", 0.3106, 0.6611, 0.2613], ["O", 0.8475, 0.3547, 0.042], ["B", 0.2721, 0.8284, 0.0223], ["O", 0.4891, 0.0588, 0.6171], ["O", 0.8751, 0.9419, 0.1272], ["O", 0.1025, 0.0227, 0.8307], ["B", 0.8941, 0.0381, 0.1846], ["O", 0.4233, 0.1536, 0.4163], ["O", 0.3068, 0.9121, 0.0901], ["O", 0.9755, 0.2283, 0.6291], ["Nb", 0.0592, 0.2446, 0.4905], ["O", 0.9051, 0.557, 0.4777], ["B", 0.6992, 0.5525, 0.2705], ["O", 0.3643, 0.3142, 0.6594], ["O", 0.6059, 0.0016, 0.4022], ["B", 0.6322, 0.2238, 0.9686], ["O", 0.4845, 0.9445, 0.7758], ["O", 0.8882, 0.7867, 0.3282], ["O", 0.4427, 0.6635, 0.4552], ["Nb", 0.0171, 0.6873, 0.789], ["Nb", 0.4552, 0.2944, 0.8152], ["B", 0.2557, 0.2719, 0.6761], ["B", 0.9742, 0.7425, 0.2727], ["O", 0.3419, 0.4441, 0.1303], ["O", 0.0696, 0.3955, 0.4459], ["O", 0.7111, 0.0936, 0.5899], ["Nb", 0.1541, 0.1584, 0.8944], ["O", 0.4973, 0.4458, 0.7509], ["B", 0.9126, 0.6429, 0.5524], ["Nb", 0.1742, 0.6982, 0.2035], ["O", 0.4396, 0.1358, 0.7909], ["O", 0.5564, 0.7935, 0.9715], ["O", 0.1299, 0.5548, 0.1545], ["O", 0.7477, 0.3037, 0.6431], ["O", 0.8846, 0.7494, 0.5236], ["O", 0.5176, 0.6779, 0.1432], ["O", 0.6301, 0.2475, 0.4213], ["O", 0.8428, 0.0217, 0.7016], ["Nb", 0.6084, 0.3946, 0.3905], ["B", 0.0961, 0.4567, 0.1958], ["O", 0.6046, 0.58, 0.3279], ["O", 0.9049, 0.0323, 0.2962], ["O", 0.3373, 0.27, 0.2068], ["O", 0.8972, 0.2925, 0.4272], ["O", 0.7185, 0.4856, 0.7093], ["O", 0.2897, 0.528, 0.5948], ["O", 0.7231, 0.1625, 0.9815], ["B", 0.2626, 0.9292, 0.1937], ["Nb", 0.4148, 0.4648, 0.5989], ["O", 0.1346, 0.6132, 0.8137], ["O", 0.0576, 0.8405, 0.7747], ["O", 0.5474, 0.3755, 0.2443], ["O", 0.4795, 0.8319, 0.3031], ["O", 0.0332, 0.2287, 0.9561], ["O", 0.7571, 0.4623, 0.3156], ["O", 0.4022, 0.3361, 0.9451], ["Nb", 0.8415, 0.1846, 0.687], ["O", 0.7056, 0.8971, 0.6249], ["O", 0.1829, 0.1989, 0.3842], ["B", 0.4708, 0.0478, 0.7269], ["O", 0.9024, 0.1358, 0.1312], ["Nb", 0.4594, 0.8151, 0.8621], ["O", 0.2012, 0.7477, 0.0539], ["O", 0.1676, 0.368, 0.1993], ["O", 0.0049, 0.1001, 0.4503], ["O", 0.8595, 0.2184, 0.8286], ["O", 0.5292, 0.5906, 0.6074], ["Nb", 0.31, 0.1597, 0.3167], ["B", 0.9425, 0.021, 0.4002], ["Nb", 0.6385, 0.658, 0.0538], ["B", 0.517, 0.6788, 0.5358], ["O", 0.9157, 0.9289, 0.4633], ["B", 0.0438, 0.9271, 0.846], ["O", 0.7564, 0.7689, 0.0397], ["O", 0.5782, 0.7733, 0.547], ["O", 0.4665, 0.4168, 0.4563], ["O", 0.9836, 0.746, 0.1574], ["O", 0.2381, 0.2484, 0.7854], ["O", 0.0643, 0.6959, 0.3223], ["B", 0.6571, 0.7966, 0.6257], ["O", 0.9759, 0.9183, 0.9369], ["Nb", 0.5709, 0.107, 0.4866], ["O", 0.1852, 0.2559, 0.5925], ["O", 0.9926, 0.4462, 0.242]]}, "structure_after_r2scan": {"lattice_angstrom": [[11.449, -0.231, -0.393], [-0.231, 11.733, 0.206], [-0.393, 0.206, 12.329]], "sites_fractional": [["O", 0.2098, 0.9917, 0.2883], ["O", 0.7282, 0.5978, 0.1716], ["O", 0.62, 0.4711, 0.5365], ["O", 0.9528, 0.5986, 0.6641], ["O", 0.6441, 0.6138, 0.923], ["O", 0.2876, 0.827, 0.9579], ["Nb", 0.59, 0.6181, 0.7782], ["Nb", 0.9295, 0.4295, 0.3757], ["Nb", 0.4553, 0.7149, 0.2872], ["O", 0.4376, 0.6917, 0.817], ["Nb", 0.4732, 0.4129, 0.0871], ["O", 0.6266, 0.309, 0.8623], ["O", 0.3016, 0.0908, 0.9613], ["Nb", 0.9449, 0.7928, 0.0307], ["Nb", 0.9287, 0.2359, 0.9934], ["O", 0.617, 0.3524, 0.0475], ["B", 0.244, 0.3111, 0.1526], ["O", 0.5034, 0.5639, 0.0728], ["O", 0.1565, 0.7972, 0.2711], ["O", 0.6529, 0.7663, 0.7373], ["B", 0.6955, 0.4576, 0.6258], ["B", 0.902, 0.7951, 0.4299], ["B", 0.7626, 0.0354, 0.6669], ["O", 0.9418, 0.676, 0.9226], ["O", 0.3136, 0.6377, 0.2292], ["O", 0.9725, 0.3726, 0.0484], ["B", 0.227, 0.8258, 0.0494], ["O", 0.4987, 0.0378, 0.6159], ["O", 0.9599, 0.9203, 0.1267], ["O", 0.1332, 0.9975, 0.7985], ["B", 0.9456, 0.0237, 0.1703], ["O", 0.4171, 0.1252, 0.4098], ["O", 0.2494, 0.9032, 0.1274], ["O", 0.9822, 0.2488, 0.6323], ["Nb", 0.0562, 0.2403, 0.4906], ["O", 0.8969, 0.5351, 0.4879], ["B", 0.6935, 0.5518, 0.2679], ["O", 0.3851, 0.323, 0.637], ["O", 0.634, 0.0115, 0.4161], ["B", 0.6697, 0.2974, 0.9703], ["O", 0.4419, 0.9533, 0.7817], ["O", 0.8825, 0.7455, 0.3294], ["O", 0.4653, 0.6792, 0.4437], ["Nb", 0.0281, 0.6482, 0.7986], ["Nb", 0.468, 0.3119, 0.8059], ["B", 0.2801, 0.2668, 0.6609], ["B", 0.9543, 0.6841, 0.2748], ["O", 0.3085, 0.3979, 0.1077], ["O", 0.0815, 0.3947, 0.4436], ["O", 0.7172, 0.1296, 0.6076], ["Nb", 0.1953, 0.1318, 0.8662], ["O", 0.4885, 0.4697, 0.7463], ["B", 0.919, 0.6213, 0.5571], ["Nb", 0.1481, 0.6446, 0.2008], ["O", 0.4846, 0.1524, 0.7708], ["O", 0.5486, 0.8191, 0.9758], ["O", 0.1073, 0.5082, 0.1398], ["O", 0.7576, 0.3617, 0.6447], ["O", 0.9052, 0.7346, 0.5264], ["O", 0.5654, 0.7542, 0.1767], ["O", 0.6175, 0.2638, 0.4327], ["O", 0.8426, 0.0714, 0.746], ["Nb", 0.5753, 0.4069, 0.3813], ["B", 0.0457, 0.3982, 0.1495], ["O", 0.5933, 0.5789, 0.3145], ["O", 0.9395, 0.0374, 0.2787], ["O", 0.3076, 0.2159, 0.1903], ["O", 0.8938, 0.2844, 0.4278], ["O", 0.7024, 0.5387, 0.7054], ["O", 0.2763, 0.5308, 0.5754], ["O", 0.7614, 0.2317, 0.9984], ["B", 0.2068, 0.8931, 0.231], ["Nb", 0.4157, 0.4882, 0.5766], ["O", 0.1391, 0.5597, 0.8368], ["O", 0.093, 0.7998, 0.7776], ["O", 0.5157, 0.3734, 0.2376], ["O", 0.414, 0.852, 0.3006], ["O", 0.0788, 0.1929, 0.94], ["O", 0.7466, 0.4602, 0.3234], ["O", 0.4189, 0.3439, 0.9371], ["Nb", 0.8459, 0.2362, 0.6991], ["O", 0.7325, 0.9263, 0.6447], ["O", 0.1762, 0.2078, 0.3822], ["B", 0.4761, 0.0501, 0.721], ["O", 0.9378, 0.119, 0.1026], ["Nb", 0.4251, 0.828, 0.8801], ["O", 0.1404, 0.7401, 0.0617], ["O", 0.1293, 0.3094, 0.1686], ["O", 0.0013, 0.089, 0.457], ["O", 0.8909, 0.2793, 0.8368], ["O", 0.496, 0.6404, 0.6246], ["Nb", 0.2833, 0.1319, 0.319], ["B", 0.9523, 0.0097, 0.3867], ["Nb", 0.6425, 0.6927, 0.0652], ["B", 0.5234, 0.7097, 0.5375], ["O", 0.9178, 0.9093, 0.4359], ["B", 0.0798, 0.8967, 0.8329], ["O", 0.7808, 0.7834, 0.0346], ["O", 0.6046, 0.7978, 0.5474], ["O", 0.4261, 0.4291, 0.432], ["O", 0.9621, 0.6912, 0.1635], ["O", 0.2785, 0.2481, 0.7733], ["O", 0.0355, 0.6087, 0.3202], ["B", 0.6627, 0.8308, 0.6431], ["O", 0.017, 0.8956, 0.9241], ["Nb", 0.573, 0.1098, 0.4896], ["O", 0.1969, 0.2292, 0.5909], ["O", 0.967, 0.4008, 0.2361]]}, "run_times": ["r²SCAN and HSE06 on the channel's crystal in our DFT code (4 atoms): 11 s on 16 vCPUs (Intel Xeon).", "melt and quench of the insulator on the channel with PET-MAD, 10 runs (291 atoms): 758 to 3,425 s each on 16 vCPUs (AMD EPYC, Intel Xeon).", "r²SCAN relaxation of the stack in our DFT code, 10 runs (381 atoms): 578 to 895 s each on 16 vCPUs (Intel Xeon).", "melt, quench and vibrations of the glass with PET-MAD, on its energy's gradient, 6 runs (108 atoms): 3,241 to 3,745 s each on 4 vCPUs (AMD EPYC).", "r²SCAN relaxation of the glass in our DFT code, 6 runs (108 atoms): 176 to 920 s each on 16 vCPUs (AMD EPYC, Intel Xeon).", "levels of the glass in our DFT code, once with HSE06 and twice with dielectric-dependent PBE0, 6 runs (108 atoms): 249 to 489 s each on 16 vCPUs (AMD EPYC, Intel Xeon)."]}